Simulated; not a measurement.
{"formula": "MgCN2", "space_group": "R-3m", "property": "point defect", "of": {"defect": "S on N's site"}, "method": {"name": "r²SCAN supercell at one k-point, searched from several starting structures in PBEsol, corrected for its size, and set against HSE06's band edges", "program": "VASP 6.6.1, with our DFT code for the band edges and the permittivity, and pydefect 0.10.1 for the correction", "known_error": "Twenty donors' levels were 0.15 eV from measured ones on average, but the seven deeper than 0.1 eV were 0.4 off and the worst 1.4; formation energies were 0.5 eV off for Schottky and Frenkel pairs, nearly all in halides, and a like calculation of neutral oxygen vacancies was 0.8 eV off."}, "notes": ["Charges from +1 to −3 were calculated, in a supercell of 60 atoms whose images lie 9.5 Å apart. There, at one mean-value k-point, away from Γ, VASP relaxed 16 defect structures with PBEsol, and then, with r²SCAN, the best at each charge that the defect held. A relaxation stops, often at its first step in the second functional, once it is predicted to gain under 4 meV more in the first or 8 meV in the second, and that gain is counted. One that runs out of steps may have up to 50 meV left. The size correction (after Kumagai and Oba) uses a static permittivity of 6.1 to 12.1 by axis.", "N₂ is taken as no richer than at 1000 K and 1 bar, and all else is at 0 K.", "The remaining notes are on the crystal's structure and ground state.", "The gap in r²SCAN is typically 20 to 30% too narrow, by our tests."], "caution": "Some of these results are doubtful; see the notes after them.", "values": {"host_band_gap_eV": 5.08, "stable_charges": [1, 0, -1, -2, -3], "transition_levels": [{"charges": "+1/0", "above_valence_band_eV": 2.81, "below_conduction_band_eV": 2.27}, {"charges": "0/-1", "above_valence_band_eV": 3.19, "below_conduction_band_eV": 1.89}, {"charges": "-1/-2", "above_valence_band_eV": 4.17, "below_conduction_band_eV": 0.91}, {"charges": "-2/-3", "above_valence_band_eV": 5.05, "below_conduction_band_eV": 0.03}], "formation_energy_with_fermi_level_at_valence_band_top_eV": {"+1": 1.97, "0": 4.78, "-1": 7.97, "-2": 12.14, "-3": 17.19}, "formation_energy_with_fermi_level_in_mid_gap_eV": 4.51, "growth_for_these_energies": {"favours_the_defect": "most", "chemical_potentials_from_elements_at_0_K_eV": {"S": -2.4, "N": -1.03}, "in_equilibrium_with": ["elemental C", "N₂ gas at 1000 K and 1 bar", "solid MgS from the Materials Project"]}, "unpaired_electrons": {"+1": 0, "0": 1, "-1": 0, "-2": 1, "-3": 0}, "capture_of_a_carrier": {"charge_before": 0, "captures": "hole", "zero_phonon_line_eV": 2.81, "relaxation_energy_eV": 1.88, "mean_phonon_energy_meV": 77, "huang_rhys_factor": 24.4, "classical_barrier_to_nonradiative_capture_eV": 0.12, "emission_peak_if_radiative_eV": null, "emission_width_at_300_K_eV": null}}, "structure": {"cell": {"a": 3.264, "c": 14.125}, "sites": [["Mg", "3a", 0, 0, 0], ["C", "3b", 0, 0, 0.5], ["N", "6c", 0, 0, 0.4134]], "relaxed_in": "r²SCAN", "starting_structure": "a calculated one from the Materials Project"}, "ground_state": {"method": "r²SCAN", "program": "our DFT code", "energy_above_hull_meV_per_atom": 0, "magnetic_order": "none"}, "notes_on_the_results": {"notes": ["Aligned by the mean electrostatic potential, HSE06's valence-band top lies 0.53 eV below r²SCAN's, and its conduction-band bottom 0.26 eV above r²SCAN's, whose gap is 4.29 eV with the supercell's settings. Unless it is said below, a deep level stays put while those edges move, so its depth changes by that edge's shift.", "At a charge of +1, it has 1 C at 1.57 Å, where N had 1 C at 1.22 Å. At a charge of 0, with one unpaired electron and 70% of the atoms' spin on one C and one N, it has 1 C at 1.68 Å and 3 Mg at 2.40 to 2.43 Å, where N had 1 C at 1.22 Å and 3 Mg at 2.20 Å. At a charge of −1, it has 1 C at 1.76 Å and 3 Mg at 2.40 Å, where N had 1 C at 1.22 Å and 3 Mg at 2.20 Å, and one C atom has moved 1.0 Å away from the defect's site. At a charge of −2, with one unpaired electron and 60% of the atoms' spin on one C and one N, it has 1 C at 1.78 Å and 3 Mg at 2.37 to 2.41 Å, where N had 1 C at 1.22 Å and 3 Mg at 2.20 Å, and one C atom has moved 1.1 Å away from the defect's site. At a charge of −3, it has 1 C at 1.88 Å and 3 Mg at 2.38 to 2.41 Å, where N had 1 C at 1.22 Å and 3 Mg at 2.20 Å, and one C atom has moved 1.3 Å off its site.", "At a charge of 0 the defect can capture a hole from the valence-band top, which frees 2.81 eV. The atoms then move, by 2.2 amu^½ Å in mass-weighted distance, and give 1.88 eV to phonons, so the emission peaks at 0.94 eV. Of that relaxation, 0.40 eV is the correction for the cell's size, mostly for the ions' polarisation beyond it. The motion and its forces are only those within the cell. By the forces that set off that motion, the phonons' mean energy is 77 meV, and so the Huang–Rhys factor is 24. That makes the band 0.89 eV wide at half its height in the cold, and 0.94 eV at 300 K. The two states' parabolas cross 0.12 eV up, which is the classical barrier to capture without light. Any error in HSE06's gap passes into these energies. Stiff modes rule the phonons' mean energy, so the Huang–Rhys factor is a lower bound. By these energies so much of what the capture frees goes to phonons that it would hardly give light, so its peak and width are only for information. The hole is taken from its band's edge, though by this method it first traps itself in this crystal, by 0.18 eV, which would lower the zero-phonon line by as much. In our tests in GaN, this method's emission peaks were 0.15 to 0.9 eV too low.", "At a charge of −3 at least one starting structure didn't settle, or rearranged the whole cell, and is left out. That near the conduction-band bottom, and at so high a charge, (−2/−3) may not lie in the gap at all, given the error of the correction for the cell's size.", "The size correction reaches 1.9 eV, so the energy at a charge of −3 is less sure. The level (−2/−3) lies inside r²SCAN's own conduction band, and would leave the gap if it moved with that edge to HSE06's. By this method, the last electron at a charge of −2 and −3 is bound hardly more deeply, if at all, than one that traps itself in the perfect crystal, which gains 0.82 eV with its self-interaction avoided. So it may belong or pass to the host, and those charges may not be stable. Only the nearest neighbours are listed, so longer bonds may be left out. HSE06 often makes so wide a gap too narrow, by a few tenths of an eV or, in the widest, by over 2 eV, so levels may lie further from one edge or both than is given, and one just inside the true gap may be missed. The edges' error also passes into the formation energies of charged states, and of those with a shallow or localised carrier.", "The remaining notes are on the crystal's structure and ground state.", "Learned potentials relaxed some other structures of this formula and put them higher, and DFT didn't calculate them, so one may still be lower."]}, "run_times": {"this_property": ["Our DFT code, r²SCAN single point (4 atoms, 196 k-points): 2 s on 4 vCPUs (AMD EPYC).", "Our DFT code, HSE06 single point with band energies (4 atoms, 108 k-points, bands at 3 k-points): 5 s on 16 vCPUs (AMD EPYC).", "Our DFT code, r²SCAN single point with band energies (4 atoms, 392 k-points, bands at 4 k-points): 2 s on 4 vCPUs (AMD EPYC).", "Our DFT code, r²SCAN DFPT Γ-point phonons, permittivity and Born charges with their ground state (4 atoms, 196 k-points, 196-point k-mesh for the density and further k-points of its own for the field's response): 5 s on 4 vCPUs (AMD EPYC).", "pydefect, finite-size charge corrections, 19 runs: 2 s each on 4 vCPUs (AMD EPYC), summing to 38 s.", "Its runs, timed or not, include those on the perfect crystal, and any on an element, but not those behind its hull of competing phases."]}}